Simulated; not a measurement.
{"material": "amorphous C₅₁H₄₉ at 1.626 g/cm³", "nominal_atomic_percent": {"C": 51.0, "H": 49.0}, "how_its_cells_were_made": "Learned potentials (NEPs) cooled 6 melts of about 151 atoms (starting temperature 4000 K) at 8.8 to 35 K/ps, at the stated density. Of several coolings of each, the amorphous one of lowest energy was annealed by the learned potential PET-MAD. The amorphous ones were 6 from NEP89. VASP, in r²SCAN+rVV10 without spin, then relaxed each glass's atoms at 0 K. Springs hindered gas molecules from forming while it was hot. The density is an input. So fast a quench leaves far more dangling bonds than a real film has, and the composition may really crystallise or unmix.", "remarks": ["Some of these results are doubtful; see the notes after them."], "cell": "Number 3 of 6. One cell's values scatter about the glass's.", "atoms_in_the_cell": {"C": 77, "H": 74}, "structure": {"method": "A learned potential's quench, last relaxed in r²SCAN+rVV10 by our DFT code.", "cubic_cell_side_angstrom": 10.068, "positions_angstrom": {"C": [[2.7, 9.3, 0.33], [2.79, 2.72, 2.23], [0.7, 4.79, 0.88], [1.38, 2.66, 7.09], [8.02, 8.11, 4.35], [7.99, 7.47, 1.85], [10.05, 2.01, 7.15], [6.98, 7.69, 6.71], [7.79, 4.36, 6.17], [9.32, 9.83, 6.35], [3.42, 9.9, 7.38], [9.07, 5.42, 7.9], [8.58, 7.29, 3.21], [3.51, 6.97, 3.14], [5.02, 1.47, 1.67], [9.04, 1.72, 1.37], [5.71, 0.08, 8.46], [3.2, 1.65, 0.09], [2.19, 2.07, 8.15], [2.32, 0.6, 8.31], [3.76, 1.93, 1.38], [3.41, 8.85, 1.36], [9.16, 6.02, 9.29], [4.91, 0.43, 5.32], [1.43, 8.59, 7.77], [1.22, 4.88, 5.02], [0.07, 0.52, 7.08], [7.82, 2.44, 8.38], [8.1, 9.52, 4.27], [9.58, 5.12, 0.37], [5.75, 1.96, 2.77], [1.87, 0.63, 3.44], [7.56, 7.37, 5.4], [4.59, 9.49, 8.21], [2.66, 8.61, 6.91], [7.53, 3.27, 3.67], [6.46, 8.3, 0.02], [0.05, 7.39, 3.21], [8.0, 4.67, 7.53], [2.84, 4.05, 9.66], [2.03, 5.1, 0.36], [7.01, 8.25, 1.41], [6.52, 4.25, 4.17], [4.55, 7.6, 3.99], [9.34, 2.38, 8.45], [7.31, 3.88, 8.57], [9.86, 7.38, 9.22], [5.83, 4.03, 8.7], [6.52, 4.1, 5.64], [2.44, 2.04, 3.55], [0.03, 4.95, 5.73], [5.36, 4.29, 9.98], [4.01, 4.46, 0.17], [3.89, 6.41, 1.81], [0.04, 5.6, 6.98], [8.15, 0.24, 5.53], [8.19, 1.24, 2.48], [8.79, 3.52, 4.13], [3.77, 0.78, 6.25], [7.11, 2.1, 2.97], [6.78, 9.62, 9.37], [2.82, 0.45, 9.7], [1.0, 9.95, 8.11], [3.37, 7.25, 7.03], [2.67, 2.68, 9.25], [2.38, 5.42, 5.51], [8.5, 0.05, 3.04], [5.31, 3.93, 6.26], [2.98, 7.6, 1.91], [3.32, 5.13, 1.3], [2.34, 6.25, 6.63], [4.97, 3.97, 7.6], [8.9, 4.36, 5.28], [6.28, 4.57, 1.05], [0.88, 7.46, 8.2], [3.15, 4.17, 2.48], [1.16, 6.34, 7.34]], "H": [[7.64, 6.31, 5.24], [8.46, 6.8, 1.14], [5.72, 4.68, 1.96], [0.42, 8.31, 2.76], [3.32, 5.29, 4.99], [8.12, 6.23, 9.52], [1.3, 3.72, 7.28], [1.23, 0.4, 4.3], [6.4, 6.83, 7.08], [4.46, 3.82, 5.59], [0.42, 7.34, 4.23], [5.12, 6.83, 4.53], [0.46, 6.55, 2.66], [7.37, 1.85, 9.18], [1.8, 2.52, 6.1], [5.14, 2.56, 3.41], [2.02, 6.02, 9.84], [1.69, 2.66, 4.04], [3.63, 7.06, 8.08], [4.05, 4.23, 3.08], [1.17, 4.38, 4.07], [2.38, 4.61, 3.1], [0.45, 9.96, 9.06], [6.83, 5.26, 3.89], [4.59, 0.32, 4.29], [1.26, 0.53, 2.54], [3.92, 4.04, 7.79], [1.87, 2.71, 1.64], [7.72, 9.54, 8.8], [2.85, 0.91, 5.69], [5.51, 0.9, 0.9], [4.11, 8.27, 4.71], [3.31, 2.07, 4.21], [9.48, 2.38, 6.3], [7.46, 2.04, 7.43], [9.11, 8.15, 9.02], [6.98, 3.75, 1.21], [4.28, 9.35, 1.76], [8.21, 1.31, 5.32], [9.45, 8.76, 6.38], [1.91, 8.64, 10.05], [3.98, 1.75, 6.71], [5.4, 9.57, 5.59], [7.02, 0.3, 0.07], [9.64, 2.92, 3.82], [7.78, 7.84, 7.45], [1.95, 7.35, 1.67], [4.47, 8.53, 8.7], [6.55, 8.96, 2.1], [8.4, 6.24, 3.46], [4.9, 6.64, 1.5], [7.26, 0.1, 6.15], [7.73, 4.19, 9.51], [5.28, 8.16, 3.4], [6.35, 8.57, 6.76], [0.19, 7.63, 0.14], [9.43, 0.87, 0.81], [5.85, 1.06, 8.02], [5.53, 4.12, 3.78], [6.77, 7.45, 9.49], [5.66, 1.22, 5.33], [4.28, 7.18, 6.45], [9.15, 9.51, 2.41], [8.5, 2.38, 0.7], [2.65, 9.94, 3.37], [2.73, 6.45, 3.67], [6.85, 5.49, 0.91], [8.75, 4.72, 0.93], [9.91, 2.28, 1.72], [9.65, 1.65, 9.2], [5.38, 8.22, 0.12], [0.65, 4.19, 1.78], [9.74, 3.32, 8.82], [2.36, 8.76, 5.85]]}}, "density": {"method": "It's an input.", "g_per_cm3": 1.63}, "pressure": {"method": "The static pressure at that density, in r²SCAN+rVV10 by our DFT code.", "known_error": "It was within 1.5 GPa of VASP's in 19 films. It depends on the quench, and isn't a prediction of a deposited film's stress.", "gpa": 7.5}, "thermal_conductivity": {"method": "Calculated by the harmonic theory of Allen and Feldman, in r²SCAN+rVV10 without spin, by our plane-wave PAW DFT code. That relaxed the cell's atoms again at its volume, to 0.003 eV/Å, and found its force constants by perturbation theory, at 500 eV and the k-point (¼, ¼, ¼). They were interpolated to 4×4×4 wavevectors. The long-ranged forces of the Born charges are left out in this cell, where the filled and empty levels at that k-point, which may be a defect's, lie within 0.5 eV, and the levels there are smeared by 0.05 eV. A mode's diffusivity sums its couplings to the others by the heat flux, and we gave that sum's delta function a Gaussian's standard deviation of 2.5 meV, which is four spacings of the lower half of the modes. The modes have Bose–Einstein statistics, and the structure is frozen at every temperature. Anharmonicity, the long free paths of sound waves, any electrons' heat and a film's interfaces are left out.", "known_error": "It failed its check, and can read far too low. For 17 films of silicon nitride, silicon and carbon at room temperature, it gave a median 0.7 of the measured value, and 0.4 to 1.0 for eight in ten. It told them apart no better than one constant does. Hydrogenated silicon came out at a third of the measured value, and a bulk diamond-like carbon at under a tenth. Three carbon films read 0.8 to 1.5 at room temperature, and 0.4 to 0.9 at 100 K.", "at_300_k_w_per_m_k": 0.832, "along_x_y_and_z_at_300_k_w_per_m_k": [0.891, 0.771, 0.835], "by_temperature_w_per_m_k": {"100 K": 0.374, "150 K": 0.536, "200 K": 0.658, "250 K": 0.754, "300 K": 0.832, "400 K": 0.951, "500 K": 1.03, "600 K": 1.09}}, "notes_on_the_results": {"remarks": ["The cells together hold free molecules, which a real film might lose: 1 CH4."]}, "run_times": ["r²SCAN+rVV10 relaxation, perturbation theory and Allen–Feldman sums in our DFT code (151 atoms): 757 s on 16 vCPUs (AMD EPYC)."]}